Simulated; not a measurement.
{"compound": "Co(acac)3", "formula": "C15H21CoO6", "g_per_mol": 356.3, "ligands_with_charges_guessed_from_their_bond_lengths": {"acac": "CC(=O)C=C(C)[O-], bound by 2 O"}, "crystal": "The start is a measured structure (at 110 K, Chrzanowski et al., 2007, doi:10.1107/S0108270107022950; COD 2016055). As it's used here, it's in P2_1/c and is made of molecules, with 4 C15H21CoO6 in a primitive cell.", "method": "Plane-wave PAW DFT in VASP 6.6.1, at 520 eV, without spin–orbit coupling. rev-vdW-DF2 relaxed the crystal, with its cell and in its starting symmetry unless a mode at Γ proved clearly unstable, and the free molecule. r²SCAN-D4, r²SCAN+rVV10 and, in all but the dearest crystals, PBE0-D4 are single points on those structures. The compound is taken to stay this crystal and to evaporate whole: melting, other crystal forms, the loss of a ligand and decomposition weren't calculated, so a value doesn't show that it can be sublimed. Each molecule is in a cube that keeps it over 9 Å from its images, with a dipole correction. The crystal's k-mesh is 2×2×1 for its energies, in a primitive cell of 7.3×13.5×16.0 Å, and repeats over at least 10.5 Å for its relaxation. PBE0's exact exchange is cut off at 7 Å in both phases. No larger or smaller molecule was tried in the vapour. Every method shares rev-vdW-DF2's harmonic vibrations. The crystal has no thermal expansion or disorder, which overstates the entropy of sublimation and the pressure. The gas is ideal, with one conformer and any mirror image. Above its melting point the real pressure is the liquid's, which is lower. The vibrations come from finite differences, of 0.007 Å in the gas and 0.015 Å in the crystal, in a cell of 344 atoms at one k-point, with Phonopy and no dipole–dipole correction. Imaginary modes count as real, and none as under 8 cm⁻¹. By our own approximation, each group that can turn has a weak further spring, so that its entropy tends to a free rotor's and doesn't grow without limit.", "known_errors": ["In a check against measurements, rev-vdW-DF2 met our marks for enthalpies and temperatures, but missed our mark for changes between like compounds. They're mostly halides, carbonyls, cyclopentadienyls and β-diketonates, with no amide or alkoxide. Some vibrations, single points and gases' shapes were redone after its first scores.", "On 69 measured crystals the enthalpy's mean error was 13% in rev-vdW-DF2, 13% in r²SCAN-D4, 19% in r²SCAN+rVV10 and 11% in PBE0-D4, with biases of +8%, +3%, +17% and +3%. Part of that is the measurements', as two of one compound differ by 13% on average, in the 39 that have several. In rev-vdW-DF2 the change between 92 like pairs was off by 14 kJ/mol (81% of its mean size), with the right sign in 40 of the 53 changes of 10 kJ/mol or more.", "On 29, the kelvins at which a measured pressure is reached were off by 8%, 12%, 8% and 12%, in that order of methods, and the pressures by a mean 1.0, 1.6, 1.0 and 1.7 powers of ten. For the 16 metal-organics, hypothetical packings included, log10 of the calculated pressure over the measured one averaged +1.2, +1.9, +0.1 and +2.4, and 9 M(acac)3's entropies of sublimation were 12 to 20% too high, which r²SCAN+rVV10's high enthalpies offset.", "Hypothetical packings were off by 24% in 25 enthalpies and 15% in 6 temperatures, in rev-vdW-DF2. The worst temperature, ZrBr4's, was off by -44%.", "A second DFT program, our DFT code, repeated 44 early crystals' static energies on the same structures. It differed by a mean 1.5% in r²SCAN+rVV10, but was always lower in rev-vdW-DF2: by 4 to 7% for compounds with carbon, and by up to 18% for halides.", "In small crystals, 680 eV (six tested) or finer grids (five) moved the static energies by 0.6% at most. Another 3 Å on the least vacuum and the mesh's least repeat (eleven) moved them by up to 0.3%, or 2% in SbI3. A larger cell for the vibrations moved six crystals' entropies by up to 1.6%, and their lowest optical modes by up to 7%, but in 39 whose first cell had forces of over 0.04 eV/Å it moved the entropy by up to 6%, and in 17 of those a low mode by 10 to 58%. ", "For a random 30 early molecules of over 35 atoms, a longer search of the gas's shapes, from another seed, gained at most 0.6 kJ/mol (0.3% of the static energy). "], "spin": {"net_unpaired_electrons": "0", "about": "No other spin of the crystal's own molecule was calculated."}, "sublimation": [{"change": "Co(acac)3, crystal → Co(acac)3, gas", "static_energy_kJ_per_mol": {"rev-vdW-DF2": 145.1, "r²SCAN-D4": 135.8, "r²SCAN+rVV10": 153.5, "PBE0-D4": 129.7, "range": "23.8 kJ/mol, 17% of their mean size"}, "enthalpy_at_298_K_kJ_per_mol": {"rev-vdW-DF2": 138.9, "r²SCAN-D4": 129.6, "r²SCAN+rVV10": 147.3, "PBE0-D4": 123.5, "range": "23.8 kJ/mol, 18% of their mean size"}, "entropy_at_298_K_and_1_bar_J_per_mol_K": 271, "zero_point_change_kJ_per_mol": -6.9}], "vapour_pressure_over_the_crystal": {"°C": [25, 100, 150, 200], "log10_Pa": {"r²SCAN-D4": [-3.6, 1.0, 3.1, 4.7], "r²SCAN+rVV10": [-6.7, -1.5, 0.9, 2.8], "PBE0-D4": [-2.5, 1.8, 3.8, 5.4]}, "K_at_which_it_is_133_Pa_(1_Torr)": {"rev-vdW-DF2": 428, "r²SCAN-D4": 399, "r²SCAN+rVV10": 454, "PBE0-D4": 380, "range": "74 K, 18% of their mean size"}}, "parts_of_the_first_static_energy_kJ_per_mol": {"parting_the_rigid_molecules_in_rev-vdW-DF2": 151.9, "their_relaxing_in_the_gas_in_rev-vdW-DF2": -6.9, "the_D4_term_of_r²SCAN-D4": 80.4, "the_D4_term_of_PBE0-D4": 136.5}, "in_rev-vdW-DF2": {"mean_bonds_Å": {"measured": {"Co–O": 1.886}, "relaxed_crystal": {"Co–O": 1.889}, "gas": {"Co–O": 1.885}}, "crystal": {"density_g_per_cm3": 1.515, "short_contacts_between_molecules_Å": {"O···H": 2.32, "H···H": 2.17, "C···H": 2.75, "Co···C": 4.32}, "lowest_optical_modes_at_Γ_cm-1": "10 16 23 24 27 28 35 40 46 46 48 53", "space_group": "P2_1/c", "hall_symbol": "-P 2ybc", "cell_Å_and_degrees": [13.464, 7.349, 15.961, 90.0, 98.549, 90.0], "fractional_sites": "Co 0.7415 0.7742 0.9679; O 0.7533 0.0117 0.0143; O 0.8706 0.6896 0.0156; O 0.8016 0.8629 0.8763; O 0.7135 0.5361 0.9264; O 0.6172 0.8479 0.9075; O 0.6939 0.6951 0.0671; C 0.9238 0.9748 0.0794; C 0.7764 0.5867 0.7961; C 0.5206 0.7393 0.0117; C 0.8341 0.0721 0.0594; C 0.9379 0.7928 0.0570; C 0.8102 0.7666 0.8105; C 0.7321 0.4812 0.8536; C 0.5328 0.8199 0.9342; C 0.5998 0.6846 0.0735; C 0.8263 0.2628 0.0923; C 0.0377 0.7034 0.0852; C 0.8635 0.8581 0.7454; C 0.7021 0.2869 0.8331; C 0.4418 0.8771 0.8735; C 0.5783 0.6123 0.1574; H 0.9882 0.0457 0.1141; H 0.7885 0.5242 0.7364; H 0.4440 0.7220 0.0253; H 0.7885 0.3536 0.0427; H 0.9005 0.3186 0.1175; H 0.7798 0.2612 0.1438; H 0.0334 0.6191 0.1419; H 0.0971 0.8056 0.1013; H 0.0577 0.6106 0.0363; H 0.8772 0.0021 0.7617; H 0.8195 0.8461 0.6817; H 0.9363 0.7902 0.7437; H 0.7208 0.1993 0.8892; H 0.7384 0.2333 0.7810; H 0.6200 0.2785 0.8143; H 0.4620 0.9871 0.8325; H 0.3803 0.9202 0.9072; H 0.4157 0.7607 0.8326; H 0.6379 0.5176 0.1841; H 0.5048 0.5442 0.1504; H 0.5787 0.7247 0.2034"}, "gas": {"Co(acac)3": {"search": "The learned potential OrbMol-v2 relaxed 16 shaken starts, with any groups turned, and no other isomer tried. DFT relaxed the shape that it has in the crystal's start, and the potential's lowest. They ended within 0.3 kJ/mol.", "ligand_atoms_at_bonding_distance": "Co has 6 O", "dipole_D": 0.01, "symmetry_within_0.3_Å": {"symmetry_number": 6, "is_chiral": true}, "lowest_modes_cm-1": "29 29 46 48 50 50 60 60 61 74 74 75", "structure_Å": "Co 0.000 0.000 0.000; O -0.747 1.396 1.023; O -1.289 -1.318 0.394; O 0.927 -0.520 1.557; O 0.777 -1.245 -1.183; O 1.442 1.160 -0.361; O -1.110 0.527 -1.430; C -2.597 0.100 1.806; C 2.173 -2.251 0.477; C 0.423 2.151 -2.283; C -1.823 1.266 1.709; C -2.298 -1.107 1.157; C 1.791 -1.468 1.576; C 1.658 -2.104 -0.820; C 1.452 1.984 -1.343; C -0.780 1.429 -2.280; C -2.233 2.510 2.457; C -3.205 -2.300 1.326; C 2.416 -1.707 2.928; C 2.136 -3.006 -1.930; C 2.703 2.820 -1.436; C -1.816 1.684 -3.345; H -3.490 0.134 2.428; H 2.921 -3.025 0.640; H 0.569 2.891 -3.068; H -1.440 2.782 3.170; H -3.177 2.372 2.998; H -2.335 3.346 1.749; H -3.613 -2.588 0.344; H -4.032 -2.095 2.016; H -2.621 -3.156 1.698; H 1.625 -1.900 3.668; H 2.946 -0.797 3.248; H 3.118 -2.550 2.914; H 1.283 -3.583 -2.321; H 2.916 -3.699 -1.591; H 2.522 -2.395 -2.759; H 3.582 2.160 -1.487; H 2.804 3.425 -0.522; H 2.692 3.483 -2.310; H -1.980 0.760 -3.920; H -1.516 2.488 -4.028; H -2.774 1.944 -2.869"}}}, "run_times": ["r²SCAN single point on a molecule, to choose its spin, in VASP (43 atoms): 303 s on 16 vCPUs (AMD EPYC).", "rev-vdW-DF2 relaxation of a crystal and its cell in VASP (172 atoms): 1,820 s on 16 vCPUs (AMD EPYC).", "rev-vdW-DF2 force constants of a crystal by finite differences in VASP, 26 runs (344 atoms): 2,930 to 6,961 s each on 32 vCPUs (AMD EPYC, Intel Xeon).", "phonons and free energies from the force constants, in Phonopy (172 atoms): 6 s on 4 vCPUs (Intel Xeon).", "single points on a crystal, up to r²SCAN+rVV10, in VASP (172 atoms): 1,267 s on 16 vCPUs (AMD EPYC).", "single points on a crystal, up to PBE0, in VASP (172 atoms): 3,368 s on 32 vCPUs (AMD EPYC).", "rev-vdW-DF2 single point on a molecule in its crystal's shape, in VASP (43 atoms): 589 s on 16 vCPUs (Intel Xeon).", "a search of a molecule's shapes, with the learned potential OrbMol-v2 (43 atoms): 85 s on 8 vCPUs (AMD EPYC).", "rev-vdW-DF2 relaxation of a molecule in VASP, 2 runs (43 atoms): 727 to 2,186 s each on 16 vCPUs (AMD EPYC).", "rev-vdW-DF2 force constants of a molecule by finite differences in VASP, 2 runs (43 atoms): 1,895 to 1,963 s each on 16 vCPUs (AMD EPYC).", "single points on a molecule, up to r²SCAN+rVV10, in VASP (43 atoms): 1,140 s on 16 vCPUs (AMD EPYC).", "single points on a molecule, up to PBE0, in VASP (43 atoms): 2,125 s on 16 vCPUs (AMD EPYC)."]}